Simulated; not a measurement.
{"formula": "C17H12FN3OS2", "space_group": "P-1", "property": "Bader charges", "method": {"name": "r²SCAN+rVV10, with Bader's analysis of the density", "program": "our DFT code", "known_error": "In our tests on over 100 crystals, our DFT code's and VASP's mean charges of an element differed by 0.01 e in the median, and by about 0.3 e at most, in perchlorates, where our DFT code's match a calculation with all the electrons."}, "notes": ["Sites are numbered by element in the order of the structure's list, and are given only where an element's atoms differ by 0.05 e or more.", "A Bader charge is not an oxidation state: in a salt it's usually smaller, and in an alloy it also counts how the atoms share the space.", "Our own script averages the atoms' charges, and gives any maximum of the density on a bond between two like atoms of a non-metal or metalloid to those atoms.", "The remaining notes are on the crystal's structure and ground state.", "In a crystal of molecules, the gap in r²SCAN+rVV10 was typically 35 to 45% narrower than by G₀W₀ in our tests."], "structure": {"cell": {"a": 6.292, "b": 10.696, "c": 11.154, "alpha": 98.54, "beta": 94.7, "gamma": 99.62}, "sites": [["C", "2i", 0.0099, 0.3631, 0.321], ["C", "2i", 0.0422, 0.2804, 0.5072], ["C", "2i", 0.1238, 0.3023, 0.3991], ["C", "2i", 0.1482, 0.6828, 0.4595], ["C", "2i", 0.1825, 0.5976, 0.6483], ["C", "2i", 0.2062, 0.8829, 0.237], ["C", "2i", 0.2244, 0.9805, 0.3366], ["C", "2i", 0.2596, 0.6209, 0.5379], ["C", "2i", 0.2957, 0.525, 0.7247], ["C", "2i", 0.3034, 0.2696, 0.0164], ["C", "2i", 0.362, 0.7555, 0.0709], ["C", "2i", 0.3767, 0.1714, 0.0864], ["C", "2i", 0.3891, 0.8584, 0.1817], ["C", "2i", 0.3913, 0.9682, 0.6742], ["C", "2i", 0.4137, 0.3902, 0.8574], ["C", "2i", 0.4259, 0.0551, 0.3812], ["C", "2i", 0.4092, 0.0665, 0.773], ["H", "2i", 0.0737, 0.3814, 0.2367], ["H", "2i", 0.05, 0.8227, 0.2033], ["H", "2i", 0.0817, 0.9965, 0.3807], ["H", "2i", 0.205, 0.6977, 0.3727], ["H", "2i", 0.2763, 0.2753, 0.3783], ["H", "2i", 0.2161, 0.6843, 0.0698], ["H", "2i", 0.2343, 0.9097, 0.6398], ["H", "2i", 0.2646, 0.0841, 0.8143], ["H", "2i", 0.2805, 0.0763, 0.0493], ["H", "2i", 0.3514, 0.1948, 0.182], ["H", "2i", 0.4034, 0.5862, 0.5107], ["H", "2i", 0.4419, 0.1292, 0.4606], ["O", "2i", 0.1328, 0.3087, 0.0238], ["N", "2i", 0.4439, 0.5786, 0.2172], ["N", "2i", 0.4504, 0.3085, 0.9386], ["N", "2i", 0.4874, 0.4981, 0.7072], ["S", "2i", 0.181, 0.4558, 0.8424], ["S", "2i", 0.3378, 0.8212, 0.9282], ["F", "2i", 0.1568, 0.2233, 0.5843]], "relaxed_in": "r²SCAN+rVV10", "starting_structure": "a measured one from the Crystallography Open Database"}, "values": {"mean_charges_e": {"C": 0.19, "H": 0.08, "O": -1.22, "N": -0.92, "S": 0.21, "F": -0.69}, "charges_of_unlike_sites_e": {"C1": -0.01, "C2": 0.44, "C3": 0.01, "C4": 0.01, "C5": 0.02, "C6": -0.04, "C7": -0.04, "C8": -0.01, "C9": 0.45, "C10": 1.5, "C11": 0.29, "C12": -0.12, "C13": -0.02, "C14": -0.03, "C15": 0.93, "C16": -0.04, "C17": -0.04, "H1": 0.1, "H2": 0.05, "H3": 0.05, "H4": 0.11, "H5": 0.08, "H6": 0.13, "H7": 0.06, "H8": 0.04, "H9": 0.09, "H10": 0.1, "H11": 0.1, "H12": 0.07, "N1": -0.72, "N2": -1.31, "N3": -0.73, "S1": 0.35, "S2": 0.06}, "mean_basin_volumes_Å3": {"C": 9.6, "H": 6.1, "O": 17.3, "N": 13.3, "S": 24.1, "F": 15.9}}, "ground_state": {"method": "r²SCAN+rVV10", "program": "our DFT code", "energy_above_hull_meV_per_atom": 278, "magnetic_order": "none"}, "notes_on_the_results": {"notes": ["The remaining notes are on the crystal's structure and ground state.", "Its volume ends 7% smaller than in the measured structure from which it began. The calculation leaves out thermal and zero-point expansion."]}, "run_times": {"this_property": ["Our DFT code, r²SCAN+rVV10 single point with Bader charges (72 atoms, 60 k-points): 50 s on 16 vCPUs (Intel Xeon)."]}}